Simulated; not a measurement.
{"formula": "Ba5Mg2In", "space_group": "Pbam", "property": "relaxed structure and formation energy", "method": {"name": "r²SCAN", "program": "dft", "known_error": "On alloys and other crystals with few anions or none in our tests, it missed measured formation enthalpies by 0.05 eV per atom and volumes by 1.5% on average. Its competing phases and elements may have used any of our builds. Put on one zero, their energies agreed within 0.13 meV per atom in nine of ten, but about one magnetic run in fifty ended in another state."}, "notes": ["A learned potential took the relaxation's first steps, and DFT finished it. No distortion of lower symmetry was looked for, except any that an order of spins or orbitals brings, so the crystal may be unstable against one.", "The hull is built from a list of measured and predicted phases of these elements, in the same method. Most of those were relaxed by a learned potential and then loosely by DFT, which in a few left the potential's cell as it was.", "The states at the Fermi level are averaged over about 0.1 eV.", "A label such as Ba1 counts that element's sites, in the structure's order.", "The formation energy is relative to bcc Ba, hcp Mg and tetragonal In.", "Our list of phases has no other structure of this formula, so none was compared."], "caution": "Some of these results are doubtful; see the notes after them.", "values": {"formation_energy_eV_per_atom": -0.161, "energy_above_hull_meV_per_atom": 50, "cohesive_energy_eV_per_atom": 2.16, "band_gap_eV": 0.0, "states_at_fermi_level_per_eV_per_atom": 0.63, "unenhanced_sommerfeld_coefficient_mJ_per_K2_per_mol_of_atoms": 1.48, "density_g_per_cm3": 3.83, "volume_Å3_per_atom": 46.07, "magnetic_order": "antiferromagnetic", "kind_of_order_is_decided_in_this_method": true, "net_moment_μB_per_formula_unit": 0.0, "dimensions_of_bonding": 3, "is_polar": false, "nearest_neighbours_Å": {"Ba–In": 3.49, "Ba–Mg": 3.74}, "neighbours": {"Ba1": "4 Mg at 3.82 Å, 2 In at 3.94 Å and 8 Ba (2 at 4.29, 2 at 4.40 and 4 at 4.43 Å)", "Ba2": "1 In at 3.49 Å, 4 Mg (2 at 3.81 and 2 at 4.38 Å) and 8 Ba at 4.05 to 4.41 Å", "Ba3": "2 In at 3.66 Å, 4 Mg (1 at 3.74, 2 at 3.98 and 1 at 4.20 Å) and 7 Ba at 3.87 to 4.43 Å", "Mg": "10 Ba at 3.74 to 4.38 Å", "In": "8 Ba (2 at 3.49, 4 at 3.66 and 2 at 3.94 Å) [cube]"}, "lowest_mixture_of_other_formulas": [{"formula": "Ba28In11", "space_group": "Imm2", "share_of_atoms": 0.443, "formation_energy_eV_per_atom": -0.395, "structure_is_by_analogy": true}, {"formula": "BaMg2", "space_group": "P6_3/mmc", "share_of_atoms": 0.375, "formation_energy_eV_per_atom": -0.097, "structure_is_from": "the Materials Project"}, {"formula": "Ba", "share_of_atoms": 0.182}], "energy_above_that_mixture_meV_per_atom": 50}, "structure": {"cell": {"a": 7.885, "b": 15.037, "c": 6.218}, "sites": [["Ba", "2a", 0, 0, 0], ["Ba", "4g", 0.1508, 0.2815, 0], ["Ba", "4h", 0.1497, 0.6021, 0.5], ["Mg", "4h", 0.1208, 0.8664, 0.5], ["In", "2c", 0, 0.5, 0]], "relaxed_in": "r²SCAN", "before_relaxation": {"source": "a calculated one from the Alexandria database", "space_group": "Pbam", "cell": {"a": 7.818, "b": 15.09, "c": 6.183}, "sites": [["Ba", "2a", 0, 0, 0], ["Ba", "4g", 0.1469, 0.2795, 0], ["Ba", "4h", 0.1563, 0.6051, 0.5], ["Mg", "4h", 0.1341, 0.8673, 0.5], ["In", "2c", 0, 0.5, 0]]}}, "notes_on_the_results": {"notes": ["The relaxed crystal is itself among the listed phases, one from Alexandria.", "Only some starts reach its moments, and DFT often gives such a metal moments that the real one lacks, so this one's may not be real."]}, "run_times": {"relaxation_and_ground_state": ["The learned potential PET-MAD, first guess at the structure, which DFT may not use (16 atoms): 13 s on 4 vCPUs (AMD EPYC).", "r²SCAN single point, 2 runs (16 atoms): 19 s (48 k-points, light settings) and 1.9 min (18 k-points, spin-polarised) on 4 vCPUs (AMD EPYC).", "r²SCAN single point, 7 runs (spin-polarised, light settings): from 26 s (16 atoms, 48 k-points) to 50 s (32 atoms, 24 k-points) on 16 vCPUs (AMD EPYC), summing to 4.0 min.", "r²SCAN relaxation, 5 runs (16 atoms): from 22 s (140 k-points, 2 steps) to 2.4 min (140 k-points, spin-polarised, 5 steps) on 16 vCPUs (AMD EPYC), summing to 6.4 min.", "r²SCAN single point with band energies (16 atoms, 140 k-points, bands at 110 k-points, spin-polarised): 95 s on 16 vCPUs (AMD EPYC).", "Together these used 3.4 vCPU-hours."]}}